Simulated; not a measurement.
{"material": "amorphous Si₅₁Mg₃₁B₁₈ oxide", "family": "silicate glasses and oxynitrides", "design": {"base": "Si", "second": "B", "second_percent": 18, "third": "Mg", "third_percent": 31, "fourth": null, "fourth_percent": 0, "nitrogen": 0}, "nominal_atomic_percent": {"B": 6.92, "Mg": 11.92, "O": 61.54, "Si": 19.62}, "method": "One cell of this glass, which learned potentials quenched from the melt and DFT then relaxed. One cell's values scatter about the glass's. Springs kept the hot anions from pairing. So fast a quench leaves more disorder than a real glass has, and the composition may really crystallise or unmix. VASP then calculated the cells in r²SCAN+rVV10 at one k-point, without spin. A cell counts as relaxed if no force is over 0.15 eV/Å. A learned potential proposes how the ions follow a strain or a field, and directions in which it slides are pinned. That can leave one cell's modulus a fifth too high. The moduli are Voigt's averages, an upper bound. Neighbours are counted within 1.32 times the cation's usual distance to its three nearest anions, and their means are over the cations. The mean bond length averages each kind of bond's median. The formation energy is from the elements' crystals and molecules, whose runs had their own cutoff and k-meshes, with no correction. The electrons' responses are plain r²SCAN's. The spectrum is of independent electrons on a finer mesh, with the empty bands raised by HSE06's shift. Tauc's line is fitted where α is 30,000 to 200,000 per cm, and no gap is given where it ends well below the cells' lowest transitions. The index is at 633 nm, from ε∞ in a finite field, with that spectrum's dispersion.", "check_against_measurements": {"summary": "Against measurements on dense films and bulk glasses of oxides and oxynitrides, this method's mean error, and its root-mean-square error in a change, were: density 1% low and 5% (45 cases); Young's modulus 18% low and 21% (29 cases); index 1% high and 3% (34 cases); dielectric constant κ 3% low and 37% (76 cases); Tauc gap 13% low and 23% (31 cases, and 1 with no value). Over amorphous materials of all sorts, they were 1% high and 2% for 50 bond lengths, and 1% high and 13% for 53 coordination numbers. No formation energy or thermal conductivity was compared.", "properties": {"density": {"bar": "met", "least_change_taken_as_resolved": "12%"}, "Young's modulus": {"bar": "missed, with an error in a change of 21% (23% among films), against a bar of 11% and 64% for predicting no change", "least_change_taken_as_resolved": "26%"}, "refractive index": {"bar": "missed, with an error in a change of 4.1% among films, against a bar of 3.5% and 19% for predicting no change", "least_change_taken_as_resolved": "7%"}, "dielectric constant κ": {"bar": "missed, with an error in a change of 37% (45% among films), against a bar of 15% and 90% for predicting no change", "least_change_taken_as_resolved": "45%"}, "Tauc gap": {"bar": "missed, with an error in a change of 23%, against a bar of 9% and 39% for predicting no change", "least_change_taken_as_resolved": "26%"}, "mean bond length": {"bar": "missed, with an error in a change of 2.7% among films, against a bar of 2% and 22% for predicting no change", "least_change_taken_as_resolved": "4%"}, "mean coordination number": {"bar": "missed, with an error in a change of 13% (15% among films), against a bar of 10% and 69% for predicting no change", "least_change_taken_as_resolved": "17%"}}}, "atoms_in_the_cell": {"B": 8, "Mg": 12, "O": 62, "Si": 19}, "density_g_per_cm3": 2.563, "youngs_modulus_gpa": 79.136, "mean_coordination": 4.026, "mean_bond_length_angstrom": 1.728, "formation_energy_ev_per_atom": -2.878, "bulk_modulus_gpa": 64.383, "shear_modulus_gpa": 30.551, "failures": [], "structure_from_the_learned_potential": {"cubic_cell_side_angstrom": 10.741, "positions_angstrom": {"B": [[0.802, 3.27, 1.272], [10.292, 8.898, 7.343], [3.009, 9.922, 3.387], [2.961, 0.453, 10.257], [5.21, 6.152, 2.347], [6.713, 8.965, 5.745], [9.136, 5.088, 9.291], [8.999, 0.34, 10.187]], "Mg": [[2.736, 1.422, 2.338], [2.459, 4.732, 3.124], [4.186, 7.838, 4.641], [0.308, 10.061, 0.514], [2.152, 7.791, 1.628], [4.882, 9.045, 1.683], [10.401, 2.785, 9.668], [5.928, 3.096, 1.955], [8.142, 0.697, 7.636], [0.205, 6.18, 5.848], [7.234, 2.572, 9.756], [0.761, 0.372, 8.409]], "O": [[4.704, 2.307, 5.913], [8.749, 3.923, 9.866], [1.798, 5.816, 4.667], [0.081, 4.12, 6.328], [6.498, 9.393, 0.906], [9.159, 5.148, 7.89], [9.035, 10.014, 0.352], [2.593, 4.217, 6.922], [7.761, 8.479, 4.965], [6.52, 6.872, 7.611], [4.078, 10.546, 9.842], [10.126, 5.826, 1.793], [3.646, 10.398, 2.284], [8.482, 7.62, 1.041], [5.03, 7.316, 2.829], [1.75, 6.543, 6.975], [1.729, 6.21, 9.597], [0.988, 4.018, 0.103], [0.378, 8.022, 0.72], [1.046, 2.45, 8.262], [10.223, 0.861, 9.948], [9.797, 9.184, 3.522], [6.232, 3.478, 4.161], [6.603, 2.103, 7.817], [9.749, 3.844, 3.364], [3.102, 1.737, 0.103], [9.805, 10.116, 7.56], [7.794, 2.725, 1.765], [0.27, 8.198, 8.314], [9.352, 1.146, 3.203], [3.621, 8.271, 0.385], [2.354, 5.838, 1.467], [2.762, 0.147, 4.358], [7.816, 8.446, 9.417], [0.252, 0.154, 4.936], [5.489, 4.441, 7.314], [5.295, 8.537, 9.027], [9.199, 2.388, 7.486], [1.736, 2.139, 5.654], [5.571, 2.791, 0.022], [0.827, 0.03, 2.273], [2.736, 8.58, 3.505], [10.147, 8.143, 6.118], [5.271, 4.987, 1.93], [10.358, 2.585, 1.205], [2.834, 8.359, 8.6], [9.661, 6.166, 9.962], [1.693, 3.155, 2.264], [3.501, 4.336, 10.316], [7.873, 0.739, 9.61], [8.284, 4.2, 5.64], [6.333, 5.897, 5.252], [4.123, 2.526, 8.522], [3.777, 4.472, 4.658], [4.123, 6.479, 6.239], [9.705, 6.59, 4.286], [7.069, 9.402, 7.08], [1.908, 10.554, 6.965], [5.475, 8.984, 5.344], [7.749, 5.386, 3.233], [4.285, 2.417, 3.097], [1.772, 10.608, 10.123]], "Si": [[7.176, 4.706, 4.593], [5.247, 2.79, 7.379], [9.899, 6.956, 0.625], [7.814, 8.884, 0.272], [1.376, 3.148, 6.865], [1.709, 0.494, 5.576], [2.198, 5.167, 0.0], [4.649, 3.094, 4.501], [1.648, 7.315, 8.396], [9.265, 3.835, 6.879], [2.801, 5.477, 5.92], [9.217, 2.554, 2.407], [4.114, 2.852, 10.106], [10.456, 10.711, 3.437], [9.36, 5.409, 3.123], [3.891, 8.92, 9.677], [5.622, 5.91, 6.7], [9.304, 8.201, 4.693], [6.674, 8.348, 8.296]]}}, "structure_relaxed_by_dft": {"cubic_cell_side_angstrom": 10.724, "positions_angstrom": {"B": [[0.803, 3.267, 1.284], [10.269, 8.888, 7.333], [2.997, 9.923, 3.381], [2.96, 0.453, 10.237], [5.193, 6.146, 2.334], [6.693, 8.951, 5.728], [9.122, 5.073, 9.28], [8.986, 0.335, 10.171]], "Mg": [[2.731, 1.427, 2.332], [2.458, 4.73, 3.131], [4.166, 7.813, 4.631], [0.312, 10.045, 0.508], [2.158, 7.784, 1.636], [4.878, 9.04, 1.687], [10.409, 2.782, 9.701], [5.914, 3.094, 1.946], [8.116, 0.693, 7.614], [0.205, 6.179, 5.83], [7.225, 2.564, 9.734], [0.744, 0.388, 8.39]], "O": [[4.678, 2.291, 5.897], [8.745, 3.901, 9.856], [1.801, 5.825, 4.661], [0.083, 4.126, 6.319], [6.498, 9.364, 0.916], [9.132, 5.132, 7.879], [9.029, 9.992, 0.362], [2.596, 4.216, 6.93], [7.749, 8.473, 4.952], [6.525, 6.846, 7.602], [4.084, 10.532, 9.827], [10.133, 5.801, 1.789], [3.641, 10.393, 2.274], [8.482, 7.592, 1.055], [5.009, 7.308, 2.822], [1.739, 6.536, 6.969], [1.722, 6.207, 9.588], [0.996, 4.017, 0.114], [0.393, 8.008, 0.717], [1.032, 2.459, 8.263], [10.212, 0.854, 9.929], [9.798, 9.161, 3.509], [6.225, 3.472, 4.156], [6.585, 2.088, 7.803], [9.73, 3.823, 3.362], [3.092, 1.741, 0.104], [9.778, 10.106, 7.544], [7.775, 2.715, 1.756], [0.26, 8.192, 8.312], [9.328, 1.129, 3.197], [3.62, 8.258, 0.391], [2.367, 5.833, 1.476], [2.755, 0.172, 4.347], [7.816, 8.422, 9.411], [0.254, 0.157, 4.93], [5.477, 4.42, 7.298], [5.292, 8.504, 9.015], [9.176, 2.369, 7.436], [1.724, 2.15, 5.648], [5.562, 2.791, 0.013], [0.839, 0.033, 2.267], [2.72, 8.578, 3.503], [10.129, 8.124, 6.108], [5.253, 4.977, 1.928], [10.342, 2.578, 1.203], [2.831, 8.352, 8.584], [9.656, 6.15, 9.947], [1.69, 3.154, 2.279], [3.503, 4.343, 10.284], [7.857, 0.727, 9.593], [8.278, 4.226, 5.616], [6.306, 5.894, 5.231], [4.098, 2.507, 8.503], [3.773, 4.473, 4.663], [4.116, 6.474, 6.245], [9.685, 6.573, 4.274], [7.051, 9.379, 7.07], [1.904, 10.548, 6.965], [5.456, 8.971, 5.318], [7.734, 5.382, 3.203], [4.27, 2.429, 3.079], [1.774, 10.583, 10.102]], "Si": [[7.162, 4.712, 4.571], [5.226, 2.77, 7.361], [9.902, 6.935, 0.626], [7.816, 8.858, 0.283], [1.37, 3.155, 6.866], [1.709, 0.506, 5.571], [2.201, 5.169, 0.005], [4.639, 3.09, 4.492], [1.639, 7.313, 8.389], [9.247, 3.826, 6.855], [2.796, 5.476, 5.925], [9.196, 2.54, 2.404], [4.103, 2.85, 10.084], [10.445, 10.689, 3.429], [9.347, 5.39, 3.111], [3.892, 8.903, 9.661], [5.613, 5.894, 6.692], [9.288, 8.184, 4.68], [6.675, 8.323, 8.287]]}}, "run_times": ["melt and quench on the learned potential PET-MAD-S 1.6 (with VASP's single points, to correct its pressure), 6 runs (99 to 104 atoms): 7,210 to 10,115 s each on 4 vCPUs (AMD EPYC).", "r²SCAN+rVV10 relaxation in VASP, 6 runs (99 to 104 atoms): 246 to 863 s each on 16 vCPUs (AMD EPYC, Intel Xeon).", "r²SCAN response to a field in VASP, 4 runs (99 to 104 atoms): 497 to 1,345 s each on 16 vCPUs (AMD EPYC, Intel Xeon).", "r²SCAN+rVV10 force constants in VASP, 4 runs (99 to 104 atoms): 544 to 675 s each on 16 vCPUs (AMD EPYC, Intel Xeon).", "r²SCAN+rVV10 elastic constants in VASP, 6 runs (99 to 104 atoms): 533 to 1,112 s each on 16 vCPUs (AMD EPYC, Intel Xeon).", "HSE06 levels in VASP, 4 runs (99 to 104 atoms): 124 to 160 s each on 16 vCPUs (AMD EPYC).", "r²SCAN optical spectrum in VASP, 4 runs (99 to 104 atoms): 372 to 540 s each on 16 vCPUs (AMD EPYC, Intel Xeon).", "r²SCAN response to a field in VASP (again, by damped steps, as the Born charges had missed their sum rule) (104 atoms): 2,241 s on 16 vCPUs (AMD EPYC)."]}